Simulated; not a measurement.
{"formula": "CaSe", "space_group": "Fm-3m", "property": "the electronic and static permittivities, Born charges and optical vibrations at Γ", "method": {"name": "the dielectric response, starting from the crystal as relaxed in RPBE", "program": "our DFT code", "run_in": "RPBE", "as_run": ["Our DFT code calculated the response to a field and the vibrations at Γ by perturbation theory in RPBE, for the relaxed crystal. The k-mesh may be coarse for the vibrations. It wasn't refined further, since a small error in their forces would change the static permittivity by under 4%."], "by_quantity": ["birefringence: RPBE, of the electrons alone, at long wavelengths; in size", "refractive index: RPBE, of the electrons alone, at long wavelengths"], "in_general": "Perturbation theory gives the electronic permittivity and, except in most magnets, the Born charges. Where it can't take the ground state's functional, another stands in. Harmonic vibrations give the ions' part. Against measurements, r²SCAN's electronic permittivity was typically 5% off (HSE06's 2%), at worst 31% high or 66% low, and the top frequency 3%. Across 120 crystals, r²SCAN's static permittivity was typically 4% off below 20, and 21% above. Our DFT code gives the electrons' response and force constants. A repeat uses VASP. Our own scripts take slopes where runs give only forces or Berry phases, impose symmetry and sum rules, find the modes, and apply Gonze and Lee's formulas."}, "notes": ["Our DFT code calculated the response to a field and the vibrations at Γ by perturbation theory in RPBE, for the relaxed crystal. The k-mesh may be coarse for the vibrations. It wasn't refined further, since a small error in their forces would change the static permittivity by under 4%."], "values": {"electronic_permittivity": 5.43, "static_permittivity": 13.4, "refractive_index": 2.33, "birefringence": 0, "lowest_optical_vibration_at_Γ_in_cm⁻¹": 156, "highest_vibration_at_Γ_without_the_longitudinal_shift_in_cm⁻¹": 156, "highest_vibration_at_Γ_with_the_longitudinal_shift_in_cm⁻¹": 245}, "structure": {"cell": {"a": 6.04}, "sites": [["Ca", "4a", 0, 0, 0], ["Se", "4b", 0.5, 0.5, 0.5]], "relaxed_in": "RPBE", "starting_structure": "a measured one from the Crystallography Open Database"}, "notes_on_the_results": {"notes": ["Electronic permittivity ε∞, with the ions held: 5.43. Well below the gap and above the vibrations, the mean gives a refractive index of 2.330.", "Born charges in e, as means over directions: Ca +2.40, Se −2.40.", "Static permittivity, with the ions free and the cell held: 13.4. The ions' part comes from the vibration at 156 cm⁻¹, whose kinetic energy is 66% Ca and 34% Se.", "Optical vibrations at Γ, without the longitudinal shift, in cm⁻¹: 156* (×3). Those marked * are infrared-active. With the field that a long polar wave brings, the highest frequency in any direction is 245 cm⁻¹."]}, "run_times": {"this_calculation": ["Our DFT code, RPBE DFPT Γ-point phonons, permittivity and Born charges with their ground state (2 atoms, 6×6×6 k-mesh, 6×6×6 k-mesh for the field's response in a reduced basis): 11 s on 4 vCPUs (Intel Xeon)."]}}